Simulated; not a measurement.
{"material": "amorphous Tm₂O₃ on monolayer WS₂", "family": "amorphous insulators on monolayer channels", "design": {"channel": "WS2", "host": "Tm", "guest": null, "share": 0.3, "nitrogen": 0}, "what": "one periodic stack of amorphous Tm₂O₃ and monolayer WS₂, with two interfaces", "formula": "Tm44W12H8O70S24", "method": "A stack is periodic, with one perfect trigonal prismatic sheet of 12 formula units between the two faces of a film of the insulator. The film was melted and quenched alone by the learned potential PET-MAD, with every mass set to 25 u, and four hydrogens on each face, which extra anions balance (two H₂O in an oxide). Restraints kept it within 21 Å, the anions apart, and each hydrogen on an anion near its face. That potential, with D3's dispersion, laid the sheet on the film and set the stack's height. Then r²SCAN+rVV10 relaxed its atoms for up to about eight steps at Γ, and r²SCAN at one other k-point lined up the sheet and the film's middle by the potentials at their atoms. The insulator's edges are medians over 6 cells of the glass alone, which PET-MAD quenched and r²SCAN relaxed. They are from PBE0 with 1/ε∞ of exact exchange, in one snapshot of PET-MAD's zero-point and 300 K vibrations. The sheet is cut from the 2H crystal, as r²SCAN+rVV10 relaxes that. Its edges are the free sheet's in HSE06, each moved as spin–orbit coupling moves r²SCAN's. The code is our DFT code, but for the crystal, the spin–orbit shifts and the glass's ε∞, which are VASP's.", "check_against_measurements": {"summary": "This method failed its check, against 20 barriers for holes by photoemission on MoS₂ and WS₂ of one or more layers. A change of insulator was 1.31 eV off (root mean square), where 0.5 was allowed and predicting no change gives 1.28. The values were 1.0 eV off, and the worst, one each of TiO₂ and ZnO, 2.5 eV. Three changes of channel on silica were 0.95 eV off, against 0.57. Six conduction edges by internal photoemission were from 0.4 eV too low to 1.4 eV too high. These figures are from before hydrogen was tethered to the anions in the melt. The channel's gap, which the barrier for electrons subtracts, is unchecked, as are the density, the permittivity and the bonds.", "properties": {}}, "known_limit": "Where our DFT code holds a lanthanide's 4f shell in the core, it uses pslibrary's PAW files with an added f projector. That projector was set by agreement with VASP, so a repeat in VASP isn't wholly independent.", "caveats": ["The barriers rest on the dipoles of the film's faces, which the potential and the assumed amount of hydrogen set, and the standard errors leave that out. The potential feels no long-range field, and nothing keeps a film unpolarised. So a stack's barriers are for the film's middle, between faces whose own can differ by 2 eV. An insulator that is grown on a sheet may meet it quite differently, and its screening of the sheet's gap isn't included.", "A stack has a gap if r²SCAN gives it over 0.3 eV at its one k-point. The others are averaged in, and the mean is unsound if they are the majority.", "The learned potential treated Tm as Lu. DFT has Tm with its 4f shell in the core, so the edges leave out any 4f levels.", "By our own rule, a cell is partly crystallised if its cations' strongest Bragg peak is over half a perfect crystal's. Glassy ones have 0.15 to 0.4 of it, and some lie between.", "The hybrid's gaps of these glasses can miss those of real films by about 2 eV either way. Silica's is 9.9 eV against a measured 8.9 (Afanas'ev and Stesmans, 2000).", "The quick quench leaves defects in some films, such as molecules of water, or silicon with under four anions."], "this_stack": {"electron_barrier_ev": 3.555, "hole_barrier_ev": 0.011, "r2scan_gap_at_one_k_point_ev": 1.062}, "mean_of_all_stacks": {"electron_barrier_ev": 2.866, "hole_barrier_ev": 0.7, "percent_with_a_gap": 100.0}, "partly_crystallised": false, "strongest_bragg_peak_of_the_cations": 0.306, "closest_pair_across_without_hydrogen": {"atoms": "S–O", "angstrom": 2.8}, "hydrogens_on_no_anion": 0, "oxygens_with_two_or_more_hydrogens": 0, "quench_ps": 15.6, "structure_from_learned_potential": {"lattice_angstrom": [[10.97, 0.0, 0.0], [-5.485, 9.5, 0.0], [0.0, 0.0, 23.367]], "sites_fractional": [["W", 0.1433, 0.6515, 0.0653], ["S", 0.8097, 0.3209, 0.0005], ["S", 0.8104, 0.3181, 0.1341], ["W", 0.3105, 0.9853, 0.0654], ["S", 0.9756, 0.6527, 0.0002], ["S", 0.9803, 0.6534, 0.1339], ["W", 0.1449, 0.1522, 0.0663], ["S", 0.811, 0.8191, 0.0008], ["S", 0.8099, 0.8192, 0.1334], ["W", 0.3106, 0.4852, 0.0657], ["S", 0.977, 0.151, 0.0007], ["S", 0.9782, 0.1538, 0.1332], ["W", 0.4763, 0.8173, 0.0651], ["S", 0.1423, 0.4842, 0.9984], ["S", 0.1433, 0.4854, 0.1324], ["W", 0.4783, 0.3189, 0.0653], ["S", 0.1428, 0.9847, 0.9996], ["S", 0.1461, 0.9873, 0.1337], ["W", 0.6428, 0.6515, 0.0671], ["S", 0.3106, 0.3181, 0.9987], ["S", 0.3126, 0.3184, 0.1313], ["W", 0.8094, 0.9856, 0.067], ["S", 0.478, 0.6511, 0.9988], ["S", 0.4747, 0.6508, 0.1332], ["W", 0.6436, 0.1523, 0.0662], ["S", 0.3103, 0.819, 0.998], ["S", 0.3091, 0.8175, 0.1312], ["W", 0.8105, 0.4859, 0.0678], ["S", 0.4776, 0.1521, 0.9987], ["S", 0.4769, 0.1527, 0.1321], ["W", 0.9782, 0.8197, 0.0675], ["S", 0.6457, 0.487, 0.9999], ["S", 0.6419, 0.4844, 0.134], ["W", 0.976, 0.3191, 0.0665], ["S", 0.6452, 0.9865, 0.9988], ["S", 0.6401, 0.984, 0.1326], ["O", 0.4839, 0.6184, 0.7353], ["Tm", 0.0111, 0.4742, 0.8571], ["Tm", 0.3781, 0.9626, 0.5351], ["Tm", 0.8763, 0.0012, 0.7242], ["O", 0.6089, 0.2508, 0.3703], ["O", 0.6558, 0.4211, 0.4977], ["O", 0.9821, 0.482, 0.6597], ["Tm", 0.7175, 0.088, 0.8476], ["O", 0.0784, 0.669, 0.4376], ["O", 0.5783, 0.87, 0.8336], ["O", 0.6103, 0.1156, 0.5176], ["Tm", 0.6179, 0.74, 0.3777], ["Tm", 0.5076, 0.8747, 0.2652], ["O", 0.6917, 0.1938, 0.6377], ["O", 0.7303, 0.0087, 0.2607], ["Tm", 0.7629, 0.0657, 0.5953], ["Tm", 0.6153, 0.0843, 0.4272], ["O", 0.2788, 0.0933, 0.5269], ["O", 0.2444, 0.0588, 0.6506], ["O", 0.3825, 0.6522, 0.3795], ["Tm", 0.1411, 0.6271, 0.5182], ["O", 0.7999, 0.1277, 0.7675], ["O", 0.2686, 0.6131, 0.5956], ["O", 0.3494, 0.32, 0.84], ["O", 0.1514, 0.8104, 0.5683], ["Tm", 0.0932, 0.3918, 0.6131], ["O", 0.0433, 0.1397, 0.4234], ["Tm", 0.3096, 0.4408, 0.7753], ["O", 0.7028, 0.6822, 0.4465], ["O", 0.2018, 0.8738, 0.8203], ["Tm", 0.8253, 0.2905, 0.7089], ["Tm", 0.0745, 0.4051, 0.2629], ["Tm", 0.4531, 0.7599, 0.6635], ["O", 0.6682, 0.8548, 0.5485], ["O", 0.3781, 0.3186, 0.7233], ["O", 0.9415, 0.7497, 0.2621], ["O", 0.5271, 0.6118, 0.6171], ["Tm", 0.5839, 0.4213, 0.4133], ["O", 0.4541, 0.9393, 0.6177], ["O", 0.2997, 0.6741, 0.26], ["O", 0.6328, 0.5164, 0.8038], ["Tm", 0.087, 0.9751, 0.5766], ["O", 0.3636, 0.2875, 0.4414], ["Tm", 0.9807, 0.2436, 0.4838], ["Tm", 0.5054, 0.2762, 0.7936], ["O", 0.885, 0.2523, 0.2983], ["O", 0.9612, 0.9147, 0.6545], ["O", 0.0443, 0.7231, 0.7155], ["Tm", 0.9726, 0.6657, 0.6257], ["O", 0.9223, 0.5339, 0.549], ["Tm", 0.8341, 0.6011, 0.7618], ["O", 0.5932, 0.7369, 0.2788], ["O", 0.002, 0.8652, 0.4471], ["O", 0.3594, 0.7787, 0.4919], ["O", 0.649, 0.3375, 0.7223], ["O", 0.5271, 0.3149, 0.6069], ["O", 0.7174, 0.9561, 0.4192], ["O", 0.8455, 0.2444, 0.4168], ["Tm", 0.3989, 0.326, 0.5364], ["Tm", 0.1332, 0.5859, 0.7312], ["Tm", 0.8996, 0.0953, 0.3558], ["O", 0.686, 0.9011, 0.6673], ["O", 0.9992, 0.0742, 0.2733], ["Tm", 0.8265, 0.8736, 0.2577], ["O", 0.8797, 0.7672, 0.5529], ["Tm", 0.7491, 0.772, 0.619], ["Tm", 0.1585, 0.945, 0.7333], ["O", 0.8405, 0.8585, 0.346], ["Tm", 0.474, 0.127, 0.6618], ["O", 0.0902, 0.0894, 0.7507], ["O", 0.9268, 0.4571, 0.7768], ["Tm", 0.4086, 0.9157, 0.8022], ["O", 0.197, 0.5354, 0.8157], ["O", 0.4964, 0.5046, 0.3568], ["Tm", 0.2962, 0.4406, 0.4187], ["O", 0.416, 0.231, 0.2648], ["Tm", 0.1528, 0.7446, 0.256], ["O", 0.1828, 0.3717, 0.3345], ["Tm", 0.3889, 0.5494, 0.2906], ["Tm", 0.1832, 0.2135, 0.6761], ["Tm", 0.8599, 0.6277, 0.4821], ["O", 0.4354, 0.5146, 0.492], ["Tm", 0.7234, 0.3251, 0.5604], ["Tm", 0.5514, 0.4655, 0.6731], ["Tm", 0.2113, 0.2136, 0.2826], ["O", 0.2554, 0.394, 0.2313], ["O", 0.3919, 0.0623, 0.7465], ["O", 0.3367, 0.7755, 0.7303], ["Tm", 0.4567, 0.6758, 0.5395], ["O", 0.1506, 0.4472, 0.4814], ["O", 0.4977, 0.9409, 0.3472], ["O", 0.0042, 0.5429, 0.2913], ["O", 0.2251, 0.2989, 0.5905], ["O", 0.8144, 0.5502, 0.3875], ["O", 0.2274, 0.0947, 0.3488], ["O", 0.9502, 0.0616, 0.5399], ["O", 0.1827, 0.4179, 0.7028], ["O", 0.3736, 0.0035, 0.4305], ["O", 0.9129, 0.259, 0.8858], ["O", 0.8989, 0.2796, 0.5589], ["O", 0.9477, 0.1831, 0.6612], ["O", 0.1891, 0.8335, 0.3356], ["Tm", 0.8388, 0.3808, 0.3534], ["Tm", 0.4032, 0.0779, 0.3322], ["Tm", 0.2007, 0.071, 0.4375], ["O", 0.8219, 0.8012, 0.7701], ["O", 0.9505, 0.6352, 0.8571], ["Tm", 0.2953, 0.7826, 0.4018], ["Tm", 0.976, 0.7624, 0.366], ["O", 0.7724, 0.6084, 0.667], ["O", 0.5598, 0.1331, 0.8387], ["O", 0.3677, 0.9626, 0.2457], ["Tm", 0.6234, 0.7089, 0.8024], ["Tm", 0.8282, 0.893, 0.4812], ["H", 0.4814, 0.2821, 0.235], ["H", 0.3834, 0.029, 0.2155], ["H", 0.8845, 0.6495, 0.2551], ["H", 0.7897, 0.1132, 0.2636], ["H", 0.9469, 0.2381, 0.9204], ["H", 0.1202, 0.799, 0.8396], ["H", 0.9286, 0.672, 0.8903], ["H", 0.3163, 0.2935, 0.8784]]}, "structure_after_r2scan": {"lattice_angstrom": [[10.97, 0.0, 0.0], [-5.485, 9.5, 0.0], [0.0, 0.0, 23.367]], "sites_fractional": [["W", 0.067, 0.5943, 0.0599], ["S", 0.7349, 0.26, 0.9912], ["S", 0.7329, 0.2585, 0.1261], ["W", 0.2339, 0.9269, 0.057], ["S", 0.9001, 0.592, 0.9924], ["S", 0.8991, 0.593, 0.1265], ["W", 0.0687, 0.0938, 0.0568], ["S", 0.7337, 0.7598, 0.9917], ["S", 0.7347, 0.7606, 0.1262], ["W", 0.236, 0.4262, 0.0591], ["S", 0.8984, 0.0924, 0.9913], ["S", 0.9031, 0.0928, 0.1249], ["W", 0.3996, 0.7582, 0.0583], ["S", 0.0687, 0.429, 0.9935], ["S", 0.0686, 0.4259, 0.1265], ["W", 0.4001, 0.2599, 0.057], ["S", 0.0664, 0.9253, 0.99], ["S", 0.069, 0.9286, 0.1249], ["W", 0.5668, 0.5928, 0.0588], ["S", 0.2344, 0.2614, 0.9896], ["S", 0.2345, 0.2581, 0.1251], ["W", 0.7332, 0.9263, 0.0588], ["S", 0.4011, 0.5924, 0.9911], ["S", 0.4005, 0.5924, 0.1264], ["W", 0.5672, 0.0931, 0.0579], ["S", 0.2326, 0.7578, 0.991], ["S", 0.2342, 0.7625, 0.1256], ["W", 0.7332, 0.4256, 0.0589], ["S", 0.4015, 0.0935, 0.9897], ["S", 0.4001, 0.0939, 0.1236], ["W", 0.901, 0.7602, 0.0587], ["S", 0.5685, 0.4277, 0.9909], ["S", 0.5651, 0.4247, 0.1257], ["W", 0.9001, 0.2593, 0.0589], ["S", 0.5667, 0.9257, 0.9911], ["S", 0.5646, 0.925, 0.1253], ["O", 0.5211, 0.6495, 0.7399], ["Tm", 0.0421, 0.5034, 0.8615], ["Tm", 0.401, 0.9779, 0.5382], ["Tm", 0.9022, 0.0191, 0.726], ["O", 0.6346, 0.2705, 0.3722], ["O", 0.689, 0.4416, 0.4979], ["O", 0.0111, 0.5006, 0.6645], ["Tm", 0.7451, 0.1103, 0.8523], ["O", 0.1016, 0.6823, 0.4481], ["O", 0.6008, 0.8922, 0.844], ["O", 0.6356, 0.1318, 0.5221], ["Tm", 0.6326, 0.7642, 0.3758], ["Tm", 0.5289, 0.902, 0.2624], ["O", 0.7132, 0.2199, 0.6454], ["O", 0.7427, 0.0314, 0.2312], ["Tm", 0.7382, 0.0675, 0.5965], ["Tm", 0.6456, 0.1089, 0.4301], ["O", 0.306, 0.1123, 0.529], ["O", 0.2702, 0.079, 0.6572], ["O", 0.3881, 0.6585, 0.3791], ["Tm", 0.1668, 0.6438, 0.528], ["O", 0.8098, 0.1327, 0.77], ["O", 0.2981, 0.6336, 0.6035], ["O", 0.3575, 0.3255, 0.8484], ["O", 0.1796, 0.8337, 0.5746], ["Tm", 0.1163, 0.4037, 0.6175], ["O", 0.1052, 0.2035, 0.4254], ["Tm", 0.3504, 0.4735, 0.7827], ["O", 0.7274, 0.6991, 0.4393], ["O", 0.2249, 0.8919, 0.8272], ["Tm", 0.8554, 0.3091, 0.7141], ["Tm", 0.0611, 0.3581, 0.2566], ["Tm", 0.4762, 0.7697, 0.6683], ["O", 0.6801, 0.8624, 0.5504], ["O", 0.4107, 0.3433, 0.7314], ["O", 0.9621, 0.7755, 0.2559], ["O", 0.5506, 0.6255, 0.6195], ["Tm", 0.6119, 0.4576, 0.4146], ["O", 0.4951, 0.9651, 0.6196], ["O", 0.3369, 0.7071, 0.2485], ["O", 0.6449, 0.5377, 0.8162], ["Tm", 0.1148, 0.0016, 0.5819], ["O", 0.3941, 0.3004, 0.436], ["Tm", 0.0026, 0.2605, 0.4915], ["Tm", 0.5292, 0.2986, 0.8011], ["O", 0.8726, 0.2352, 0.3043], ["O", 0.9864, 0.9245, 0.6595], ["O", 0.0615, 0.7353, 0.7229], ["Tm", 0.998, 0.6881, 0.6319], ["O", 0.9477, 0.555, 0.5549], ["Tm", 0.8492, 0.6077, 0.7658], ["O", 0.6145, 0.7647, 0.2787], ["O", 0.0203, 0.8885, 0.4452], ["O", 0.3825, 0.7937, 0.4965], ["O", 0.6866, 0.3771, 0.7339], ["O", 0.5524, 0.3323, 0.6106], ["O", 0.7522, 0.9837, 0.423], ["O", 0.8762, 0.2695, 0.4205], ["Tm", 0.4268, 0.3404, 0.5389], ["Tm", 0.162, 0.6071, 0.7354], ["Tm", 0.9361, 0.1253, 0.3643], ["O", 0.7112, 0.9199, 0.6683], ["O", 0.0229, 0.1184, 0.2653], ["Tm", 0.8462, 0.9063, 0.2536], ["O", 0.9034, 0.786, 0.5536], ["Tm", 0.7736, 0.7895, 0.6213], ["Tm", 0.1787, 0.9587, 0.7379], ["O", 0.8626, 0.8981, 0.3406], ["Tm", 0.4937, 0.1424, 0.6674], ["O", 0.1152, 0.1056, 0.7575], ["O", 0.9569, 0.4738, 0.7822], ["Tm", 0.4319, 0.9356, 0.8076], ["O", 0.2307, 0.5676, 0.8226], ["O", 0.5136, 0.5242, 0.3525], ["Tm", 0.3039, 0.4396, 0.4209], ["O", 0.4411, 0.2391, 0.267], ["Tm", 0.1641, 0.7373, 0.2573], ["O", 0.1891, 0.3759, 0.3315], ["Tm", 0.394, 0.5684, 0.2905], ["Tm", 0.2143, 0.2398, 0.6851], ["Tm", 0.8948, 0.6475, 0.4826], ["O", 0.4634, 0.5241, 0.4889], ["Tm", 0.7518, 0.3512, 0.5656], ["Tm", 0.5762, 0.4841, 0.6759], ["Tm", 0.2381, 0.2266, 0.2875], ["O", 0.2743, 0.4009, 0.229], ["O", 0.4186, 0.0865, 0.7537], ["O", 0.3635, 0.8019, 0.734], ["Tm", 0.472, 0.6773, 0.5414], ["O", 0.1816, 0.4622, 0.4957], ["O", 0.5272, 0.9591, 0.3482], ["O", 0.018, 0.522, 0.2777], ["O", 0.2548, 0.3126, 0.5964], ["O", 0.8492, 0.5782, 0.383], ["O", 0.2215, 0.0731, 0.3478], ["O", 0.9832, 0.0766, 0.5372], ["O", 0.2259, 0.4502, 0.7096], ["O", 0.3951, 0.0185, 0.4314], ["O", 0.9541, 0.2815, 0.8851], ["O", 0.9139, 0.2868, 0.5671], ["O", 0.9892, 0.2137, 0.6726], ["O", 0.1916, 0.8132, 0.3379], ["Tm", 0.8618, 0.3981, 0.3539], ["Tm", 0.4258, 0.0911, 0.3388], ["Tm", 0.2233, 0.0896, 0.4407], ["O", 0.8495, 0.8203, 0.7756], ["O", 0.9682, 0.6559, 0.8579], ["Tm", 0.3083, 0.7907, 0.4073], ["Tm", 0.9934, 0.7986, 0.3634], ["O", 0.7955, 0.6276, 0.6708], ["O", 0.5857, 0.1551, 0.8471], ["O", 0.3714, 0.9741, 0.2482], ["Tm", 0.6553, 0.7372, 0.8099], ["Tm", 0.841, 0.899, 0.4869], ["H", 0.5204, 0.3313, 0.2613], ["H", 0.3887, 0.0582, 0.2277], ["H", 0.895, 0.6767, 0.2499], ["H", 0.7929, 0.1185, 0.2555], ["H", 0.0238, 0.2548, 0.8931], ["H", 0.1379, 0.8147, 0.8426], ["H", 0.9354, 0.6984, 0.8851], ["H", 0.2701, 0.2364, 0.85]]}, "definitions": "The barrier for holes is the channel's valence edge less the insulator's, and that for electrons is the insulator's conduction edge less the channel's. By our own rule, the glass's valence edge passes over one filled level for every 20 anions, which in oxides usually puts it 0.2 to 0.7 eV under the highest, and with nitrogen can put it further. Its conduction edge passes over up to as many empty levels that are spread over fewer than ten atoms.", "run_times": ["r²SCAN and HSE06 on the channel in our DFT code, 2 runs (3 to 12 atoms): 22 to 28 s each on 16 vCPUs (AMD EPYC, Intel Xeon).", "melt, quench and vibrations of the glass with PET-MAD, 6 runs (100 atoms): 1,040 to 2,305 s each on 4 vCPUs (AMD EPYC, Intel Xeon).", "r²SCAN relaxation of the glass in our DFT code, 6 runs (100 atoms): 101 to 878 s each on 16 vCPUs (AMD EPYC, Intel Xeon).", "levels of the glass in our DFT code, once with HSE06 and twice with dielectric-dependent PBE0, 6 runs (100 atoms): 205 to 472 s each on 16 vCPUs (AMD EPYC, Intel Xeon).", "melt and quench of the film with PET-MAD, 16 runs (122 atoms): 722 to 2,474 s each on 4 vCPUs (AMD EPYC, Intel Xeon).", "relaxation of the sheet on the film with PET-MAD and D3, 16 runs (158 atoms): 423 to 664 s each on 4 vCPUs (AMD EPYC).", "r²SCAN+rVV10 relaxation of the stack in our DFT code, 16 runs (158 atoms): 76 to 179 s each on 16 vCPUs (AMD EPYC, Intel Xeon)."]}